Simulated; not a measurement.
{"formula": "LaMgCoGe2", "space_group": "I-4m2", "property": "plasma frequency and Fermi velocity", "method": {"name": "r²SCAN", "program": "The DFT code and BoltzTraP2 26.3.1", "known_error": "In our tests on 28 metals, its plasma frequencies missed the measured ones by 13% in the median and were mostly too high, most of all in the magnets Fe and FeSn, at 1.7 and 2.6 times the measured."}, "notes": ["BoltzTraP2 interpolated the bands from 480 irreducible k-points. The sums over the Fermi surface are at 300 K, without spin–orbit coupling, averaged over magnetic domains. The plasma frequency is Drude's, unscreened. All electrons are taken to have one mean free path λ, which isn't calculated. Correlations that make electrons heavier are left out.", "These are the figures of the magnetic order that is given, and can change much with that order.", "The remaining notes are on the crystal's structure and ground state.", "r²SCAN puts the magnetic metals Cr, Fe and Co too low in energy beside many of their compounds, so one that has been made can seem unstable, most of all where that element is among its competing phases.", "r²SCAN can give a metal moments that are too large, or that the real one lacks, and can choose the wrong order."], "values": {"plasma_frequency_eV": 1.71, "rms_fermi_velocity_1e5_m_per_s": 2.52, "resistivity_times_mean_free_path_1e-16_ohm_m2": 50.9, "lowest_plasma_frequency_eV": 1.7, "highest_plasma_frequency_eV": 1.71, "resistivity_times_mean_free_path_along_best_axis_1e-16_ohm_m2": 50.0, "resistivity_times_mean_free_path_along_worst_axis_1e-16_ohm_m2": 52.8}, "structure": {"cell": {"a": 4.25, "c": 10.962}, "sites": [["La", "2a", 0, 0, 0], ["Mg", "2c", 0, 0.5, 0.25], ["Co", "2d", 0, 0.5, 0.75], ["Ge", "4e", 0, 0, 0.3826]], "relaxed_in": "r²SCAN", "starting_structure": "a calculated one from the Open Quantum Materials Database"}, "ground_state": {"method": "r²SCAN", "program": "dft", "energy_above_hull_meV_per_atom": 91, "magnetic_order": "antiferromagnetic"}, "notes_on_the_results": {"notes": ["The plasma frequency is 1.71 eV in the ab plane and 1.70 along c, with a root mean square of 1.71. On their own k-mesh, these sums have 0.35 states per eV and atom at the Fermi level.", "The resistivity times λ is 50.0 × 10⁻¹⁶ Ω m² in the ab plane and 52.8 along c, with a harmonic mean of 50.9."]}, "run_times": {"this_property": ["r²SCAN single point with band energies, 5 runs (10 atoms, 448 k-points, spin-polarised): from 32 s (bands at 84 k-points) to 2.4 min (bands at 320 k-points) on 16 vCPUs, summing to 6.9 min.", "BoltzTraP2, band interpolation and Boltzmann transport, 3 runs (10 atoms, 10 bands): from 7 s (84 irreducible k-points) to 8 s (480 irreducible k-points) on 4 vCPUs (AMD EPYC), summing to 22 s.", "Together these used 1.9 vCPU-hours."]}}